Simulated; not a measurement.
{"formula": "Nb2Ni2Ru", "space_group": "P4/mbm", "property": "optical response and colour of a metal", "method": {"name": "r²SCAN", "program": "dft", "known_error": "In our tests on 21 metals, its reflectance near 633 nm missed the measured one by 4 percentage points in the median, but by 19 to 28 in copper, TiN and AuAl₂, and in an earlier test by 38 in VN."}, "notes": ["The spectrum is that of independent particles, without local fields or spin–orbit coupling. The free electrons' damping isn't calculated, but taken as 0.1 eV. The transitions between bands are smeared by 0.1 eV, and their lifetimes, which would smooth peaks and dips, are left out.", "A reflectance is a flat surface's at normal incidence, and the colour is that of its mirror reflection in daylight. They and ε are means over polarisations. The film is free-standing and has that mean ε, and the sunlight is AM1.5G. The sphere is far smaller than the wavelength, and a value for a range is a mean over photon energy.", "The lowest plasmon is taken as the first energy at which ε₁ rises through zero with an ε₂ under 2, or under 5 if that zero is sharp. The strongest peak of energy loss can lie far higher. Over 8 eV ε₁ often grazes zero, so the plasmon can be many eV wide, and another zero could have counted. Its energy hasn't been tested against measurement."], "values": {"unscreened_plasma_energy_of_free_electrons_eV": 3.49, "least_unscreened_plasma_energy_over_polarisations_eV": 2.93, "polarisation_of_plasmon_and_onset": "along c", "lowest_plasmon_eV": 14.32, "interband_onset_eV": null, "reflectance_percent": {"450 nm": 61, "550 nm": 58, "633 nm": 56, "650 nm": 56}, "permittivity_at_633_nm": {"ε1": 15, "ε2": 30}, "interband_ε2": {"0.5 eV": 75, "0.75 eV": 51, "1 eV": 41, "1.25 eV": 32, "1.5 eV": 25, "2 eV": 30, "3 eV": 30, "5 eV": 11}, "colour_CIELAB": {"L*": 81, "a*": -1, "b*": -3, "C*": 3}, "sunlight_absorbed_by_an_opaque_piece_percent": 40, "daylight_through_a_10_nm_film_percent": 12, "width_of_hyperbolic_range_eV": 0.0, "absorption_of_a_small_sphere_in_water_um2_per_um3": {"400 to 700 nm": 7.3, "700 to 1350 nm": 3.7}, "mean_interband_ε2_from_800_to_2500_nm": 43}, "structure": {"cell": {"a": 6.716, "c": 3.118}, "sites": [["Nb", "4g", 0.1809, 0.6809, 0], ["Ni", "4h", 0.3772, 0.8772, 0.5], ["Ru", "2b", 0, 0, 0.5]], "relaxed_in": "r²SCAN", "starting_structure": "a calculated one from the Alexandria database"}, "ground_state": {"method": "r²SCAN", "program": "dft", "energy_above_hull_meV_per_atom": 72, "magnetic_order": "none"}, "notes_on_the_results": {"notes": ["The free electrons' plasma energy is 3.49 eV (2.9 across c and 4.4 along c). The plasmon is given for light polarised along c, where the crystal conducts best. That polarisation's ε₁ first rises through zero at 1.44 eV, but with an ε₂ of 27 that is too damped to count as a plasmon. The lowest zero that is sharp, or has little loss, is the plasmon at 14.32 eV.", "Up to 8 eV, the mean ε₂ of the transitions between bands has a local peak of 36 at 2.4 eV. For light polarised along c, the ε₂ of the transitions between bands is already over 1 at 0.3 eV, the lowest energy that is looked at, so no onset is given. A clear window, in which it stays under 1 just above the plasmon, is looked for only where the plasmon lies under 5 eV.", "At 633 nm, depending on the polarisation, it reflects 57% across c and 53% along c, a contrast of 4 points.", "The absorption of a small sphere of it in water has no strong, clear peak between 0.5 and 5 eV, but rises to 43 μm² per μm³ by 5 eV. The sphere's plasmon needs ε₁ near −3.5 and a small ε₂.", "From 0.50 eV to 1.44 eV, ε₁ is negative for one polarisation and positive for another, and that is the widest of several such stretches. But to count as hyperbolic it has to be larger in size than ε₂ in both, and no such range is 0.05 eV wide. Within that stretch it comes nearest at 0.88 eV, where ε is 12 + 43i across c and −19 + 61i along c."]}, "run_times": {"this_property": ["r²SCAN single point with independent-particle optics (10 atoms, 448 k-points, 112-point k-mesh for the optics, 174 bands, k·p interpolation between the k-points): 2.9 min on 4 vCPUs (Intel Xeon)."]}}